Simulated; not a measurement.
{"material": "ScAs on AlGaAs₂(110)", "family": "semiconductors under one contact", "design": {"semiconductor": "AlGaAs2", "face": "(110)", "contact": "ScAs"}, "name": "ScAs on AlGaAs₂(110)", "semiconductor": "AlGaAs2", "semiconductor_face": "(110)", "contact": "ScAs", "contact_structure": "rock salt", "contact_space_group": "Fm-3m", "spin": "none, so any magnetic order is left out", "terminating_element": null, "segregated_element": null, "method": "Periodic cells of alternating semiconductor and contact, each with two interfaces and its own orientation of the contact, which takes the strain. The learned potential PET-MAD chose each cell's endings and arrangement. Our DFT code then relaxed all but the semiconductor's middle in r²SCAN (PAW, 480 eV). A barrier joins r²SCAN's Fermi level to the bulk's HSE06 band edges through the electrostatic potential in that middle, with spin–orbit coupling in the valence edge. It and the interface energy are means of the cell's two interfaces. The interface energy is against the bulk semiconductor and the strained contact, whose strain energy is the learned potential's, at the chemical potentials given, which are in the middle of any range that is left free, and against the pure element for any added atoms. That with no reservoir has each cell at the potentials that favour it least, of those that the two crystals allow with the difference between the two mixed elements held as given. A relaxation has settled once its forces are under 0.12 eV/Å and the next step promises under 0.03 eV, or once they are under 0.35 eV/Å and two steps have gained under 0.03 eV.", "check_against_measurements": {"summary": "The calculated electron barriers were compared with 84 published values, for cleanly laid metals and a few silicides on 16 semiconductors, and their difference between two semiconductors under one contact was 0.42 eV off (root mean square), or 0.38 eV without two partly finished cases. Diamond, SiC, GaN and ZnO were then set aside, as their barriers had been 0.6 to 1.2 eV off in separate checks of changing the contact, and on the other eleven it was 0.30 eV off, against 0.58 eV for predicting none, with barriers that were 0.16 eV too low on average, and nearly 0.4 eV on ZnS, ZnTe and CdTe. The difference between two contacts on one III–V crystal was worse than predicting none, and so was that between two nitrides or other such compounds on Si or Ge. On Ge, counting a later comparison, six of the seven contacts that were calculated under 0.35 eV measure 0.49 to 0.60. The ordered alloys, InAs, GaSb, AlSb, AlP, BP, BAs, BeTe, CdSe, the polar faces of CdS, compound contacts on any of these but Si and Ge, hole barriers, interface energies and the effect of changing the face are unchecked.", "properties": {"electron barrier": {"bar": "missed, with an error in a change of 0.42 eV, against a bar of 0.40 and 1.50 for predicting no change, once two partly finished cases are counted", "least_change_taken_as_resolved": "0.45 eV"}}, "failed": {"a barrier's change between two contacts on one III–V crystal": "an error in a change of 0.22 eV, against a bar of 0.40 and 0.17 for predicting no change", "a barrier's change between two nitrides or other such compounds on Si or Ge": "an error in a change of 0.36 eV, against a bar of 0.40 and 0.26 for predicting no change"}}, "notes": ["arsenic's chemical potential is against its layers as r²SCAN relaxed them, which lie much further apart than in grey arsenic", "every interface is clean and at 0 K; the search lets the outer 3 to 4 Å of each crystal mix, which for a reactive metal can take up most or all of the contact, as that may be only 11 Å thick", "the search is short and can miss the lowest arrangement, and the barriers have no image lowering or band bending", "the k-mesh is shifted to leave out the zone's centre, so states at a band's very edge aren't sampled; a negative barrier means that the Fermi level lies in the band, and its size is rough", "VASP supplied the band edges' small steps from the k-mesh to the true extrema, and the spin–orbit shift", "the two mixed elements' chemical potentials differ as the energies of formation of AlAs and GaAs do, or as nearly as the contact allows", "AlGaAs₂ is an ordered crystal, which stands for the alloy with equal parts", "a parent compound's calculated gap is 0.2 to 0.4 eV too narrow, so this crystal's is probably narrower than the real alloy's"], "electron_barrier_eV": 1.14, "hole_barrier_eV": 0.6, "hse06_band_gap_eV": 1.74, "interface_energy_J_per_m2": 0.73, "interface_energy_with_no_reservoir_J_per_m2": 0.73, "values_are": "means over the cells", "cells_without_a_result": 0, "barrier_standard_error_eV": 0.11, "barrier_standard_error_is": "from these cells' scatter", "chemical_potentials_against_the_elements_eV": {"Al": -0.79, "Ga": -0.45, "As": -0.45, "Sc": -2.78}, "cells": [{"contact_face": "(110)", "contact_strains_percent": [3.7, 3.5], "area_angstrom2": 45.5, "formula": "Al14As44Ga16Sc14", "electron_barrier_eV": 1.02, "hole_barrier_eV": 0.72, "interface_energy_J_per_m2": 0.59, "k_mesh": [4, 4, 1], "largest_force_eV_per_angstrom": 0.023, "relaxation_settled": true, "thickest_mixed_layer_angstrom": 0.0, "contact_atoms": 28, "contact_atoms_over_3.6_angstrom_from_the_semiconductors": 20, "structure_from_the_learned_potential": {"lattice_angstrom": [[4.015, 5.667, 0.0], [-4.015, 5.667, 0.0], [-0.024, -0.01, 43.757]], "species": ["As", "As", "Sc", "Sc", "Sc", "Sc", "As", "As", "As", "As", "Ga", "Ga", "Al", "Al", "As", "As", "As", "As", "Ga", "Ga", "Al", "Al", "As", "As", "Ga", "As", "Ga", "As", "Al", "Al", "As", "As", "Ga", "As", "Ga", "As", "Al", "Al", "As", "As", "Ga", "As", "Ga", "As", "Al", "Al", "As", "As", "Ga", "As", "Ga", "As", "As", "As", "Al", "Al", "Ga", "Ga", "As", "As", "As", "As", "Al", "Al", "Ga", "Ga", "As", "As", "As", "As", "Sc", "Sc", "Sc", "Sc", "As", "As", "Sc", "Sc", "As", "As", "Sc", "Sc", "As", "As", "Sc", "Sc", "As", "As"], "cartesian_positions_angstrom": [[2.016, 7.475, -18.083], [-1.998, 7.475, -18.083], [2.019, 4.661, -18.04], [-1.996, 4.661, -18.04], [0.008, 7.472, -16.238], [0.008, 1.806, -16.238], [0.009, 4.578, -16.209], [0.009, 10.244, -16.209], [2.016, 7.169, -14.152], [-1.999, 7.169, -14.152], [0.009, 11.254, -13.99], [0.009, 5.587, -13.99], [2.013, 8.467, -12.093], [-2.002, 8.467, -12.093], [0.005, 4.209, -12.003], [0.005, 9.876, -12.003], [-2.002, 7.09, -10.052], [2.012, 7.09, -10.052], [0.004, 11.337, -10.021], [0.004, 5.67, -10.021], [2.009, 8.496, -8.035], [-2.006, 8.496, -8.035], [0.001, 9.904, -8.026], [0.001, 4.237, -8.026], [4.015, 5.667, -6.022], [-2.007, 7.089, -6.022], [0.0, 5.667, -6.022], [2.007, 7.089, -6.022], [2.007, 2.833, -4.015], [2.007, 8.5, -4.015], [0.0, 9.911, -4.015], [0.0, 4.245, -4.015], [4.015, 5.667, -2.007], [-2.007, 7.089, -2.007], [0.0, 5.667, -2.007], [2.007, 7.089, -2.007], [-2.007, 8.5, 0.0], [2.007, 8.5, 0.0], [0.0, 9.911, 0.0], [0.0, 4.245, 0.0], [4.015, 5.667, 2.007], [-2.007, 7.089, 2.007], [0.0, 5.667, 2.007], [2.007, 7.089, 2.007], [-2.007, 8.5, 4.015], [2.007, 8.5, 4.015], [0.0, 9.911, 4.015], [0.0, 4.245, 4.015], [4.015, 5.667, 6.022], [-2.007, 7.089, 6.022], [0.0, 5.667, 6.022], [2.007, 7.089, 6.022], [-0.004, 9.905, 8.027], [-0.004, 4.238, 8.027], [2.003, 8.496, 8.034], [-2.011, 8.496, 8.034], [-0.005, 5.67, 10.024], [-0.005, 11.336, 10.024], [-2.012, 7.09, 10.05], [2.003, 7.09, 10.05], [-0.008, 4.208, 12.005], [-0.008, 9.875, 12.005], [2.0, 8.465, 12.091], [-2.015, 8.465, 12.091], [-0.007, 5.588, 13.991], [-0.007, 11.255, 13.991], [2.0, 7.166, 14.15], [-2.015, 7.166, 14.15], [-0.01, 4.574, 16.207], [-0.01, 10.24, 16.207], [-0.014, 7.47, 16.233], [-0.014, 1.804, 16.233], [1.999, 4.655, 18.034], [-2.016, 4.655, 18.034], [1.994, 7.467, 18.081], [-2.02, 7.467, 18.081], [-0.01, 7.464, 19.985], [-0.01, 1.797, 19.985], [-0.012, 10.296, 19.978], [-0.012, 4.629, 19.978], [-2.018, 4.63, 21.875], [1.997, 4.63, 21.875], [-2.02, 7.463, 21.877], [1.994, 7.463, 21.877], [-0.011, 7.462, 23.765], [-0.011, 1.795, 23.765], [-0.014, 10.293, 23.776], [-0.014, 4.627, 23.776]]}, "structure_relaxed_in_r2scan": {"lattice_angstrom": [[4.015, 5.667, 0.0], [-4.015, 5.667, 0.0], [-0.02, -0.02, 43.721]], "species": ["As", "As", "Sc", "Sc", "Sc", "Sc", "As", "As", "As", "As", "Ga", "Ga", "Al", "Al", "As", "As", "As", "As", "Ga", "Ga", "Al", "Al", "As", "As", "Ga", "As", "Ga", "As", "Al", "Al", "As", "As", "Ga", "As", "Ga", "As", "Al", "Al", "As", "As", "Ga", "As", "Ga", "As", "Al", "Al", "As", "As", "Ga", "As", "Ga", "As", "As", "As", "Al", "Al", "Ga", "Ga", "As", "As", "As", "As", "Al", "Al", "Ga", "Ga", "As", "As", "As", "As", "Sc", "Sc", "Sc", "Sc", "As", "As", "Sc", "Sc", "As", "As", "Sc", "Sc", "As", "As", "Sc", "Sc", "As", "As"], "cartesian_positions_angstrom": [[2.014, 7.491, -18.071], [-2.001, 7.491, -18.071], [2.014, 4.668, -18.037], [-2.001, 4.668, -18.037], [0.006, 7.502, -16.247], [0.006, 1.835, -16.247], [0.006, 4.589, -16.203], [0.006, 10.256, -16.203], [2.012, 7.15, -14.146], [-2.002, 7.15, -14.146], [0.005, 11.251, -13.98], [0.005, 5.585, -13.98], [2.011, 8.463, -12.095], [-2.004, 8.463, -12.095], [0.003, 4.207, -11.994], [0.003, 9.874, -11.994], [-2.005, 7.086, -10.054], [2.01, 7.086, -10.054], [0.003, 11.334, -10.022], [0.002, 5.667, -10.022], [2.009, 8.493, -8.039], [-2.006, 8.493, -8.039], [0.001, 9.91, -8.024], [0.001, 4.243, -8.024], [4.015, 5.667, -6.022], [-2.007, 7.089, -6.022], [0.0, 5.667, -6.022], [2.007, 7.089, -6.022], [2.007, 2.833, -4.015], [2.007, 8.5, -4.015], [0.0, 9.911, -4.015], [0.0, 4.245, -4.015], [4.015, 5.667, -2.007], [-2.007, 7.089, -2.007], [0.0, 5.667, -2.007], [2.007, 7.089, -2.007], [-2.007, 8.5, 0.0], [2.007, 8.5, 0.0], [0.0, 9.911, 0.0], [0.0, 4.245, 0.0], [4.015, 5.667, 2.007], [-2.007, 7.089, 2.007], [0.0, 5.667, 2.007], [2.007, 7.089, 2.007], [-2.007, 8.5, 4.015], [2.007, 8.5, 4.015], [0.0, 9.911, 4.015], [0.0, 4.245, 4.015], [4.015, 5.667, 6.022], [-2.007, 7.089, 6.022], [0.0, 5.667, 6.022], [2.007, 7.089, 6.022], [-0.003, 9.909, 8.024], [-0.003, 4.242, 8.024], [2.004, 8.492, 8.038], [-2.011, 8.492, 8.038], [-0.005, 5.665, 10.021], [-0.005, 11.332, 10.021], [-2.013, 7.083, 10.051], [2.002, 7.083, 10.051], [-0.008, 4.202, 11.992], [-0.008, 9.868, 11.992], [2.0, 8.458, 12.093], [-2.015, 8.458, 12.093], [-0.009, 5.578, 13.978], [-0.009, 11.245, 13.978], [1.998, 7.143, 14.144], [-2.017, 7.143, 14.144], [-0.013, 4.581, 16.201], [-0.013, 10.248, 16.201], [-0.013, 7.494, 16.246], [-0.013, 1.827, 16.246], [1.995, 4.657, 18.036], [-2.019, 4.657, 18.036], [1.995, 7.479, 18.07], [-2.02, 7.479, 18.07], [-0.013, 7.475, 19.98], [-0.013, 1.808, 19.98], [-0.013, 10.304, 19.96], [-0.013, 4.637, 19.96], [-2.02, 4.64, 21.862], [1.995, 4.64, 21.862], [-2.021, 7.47, 21.862], [1.994, 7.47, 21.862], [-0.014, 7.471, 23.744], [-0.014, 1.804, 23.744], [-0.013, 10.3, 23.763], [-0.013, 4.634, 23.763]]}}, {"contact_face": "(100)", "contact_strains_percent": [3.7, -2.4], "area_angstrom2": 91.0, "formula": "Al28As88Ga24Sc36", "electron_barrier_eV": 1.25, "hole_barrier_eV": 0.49, "interface_energy_J_per_m2": 0.88, "k_mesh": [4, 2, 1], "largest_force_eV_per_angstrom": 0.03, "relaxation_settled": true, "thickest_mixed_layer_angstrom": 0.0, "contact_atoms": 72, "contact_atoms_over_3.6_angstrom_from_the_semiconductors": 56, "structure_from_the_learned_potential": {"lattice_angstrom": [[8.029, 0.0, 0.0], [0.0, 11.333, 0.0], [-2.017, 1.859, 42.949]], "species": ["As", "As", "As", "As", "Sc", "Sc", "Sc", "Sc", "As", "As", "Sc", "Sc", "Sc", "Sc", "As", "As", "Sc", "Sc", "As", "As", "Sc", "Sc", "As", "As", "Al", "Al", "Al", "Al", "As", "As", "As", "As", "As", "As", "Ga", "Ga", "As", "As", "Ga", "Ga", "Al", "Al", "Al", "Al", "As", "As", "As", "As", "Ga", "As", "Ga", "As", "Ga", "As", "Ga", "As", "Al", "Al", "Al", "Al", "As", "As", "As", "As", "Ga", "As", "Ga", "As", "Ga", "As", "Ga", "As", "Al", "Al", "Al", "Al", "As", "As", "As", "As", "Ga", "As", "Ga", "As", "Ga", "As", "Ga", "As", "Al", "Al", "Al", "Al", "As", "As", "As", "As", "Ga", "As", "Ga", "As", "Ga", "As", "Ga", "As", "As", "As", "As", "As", "Al", "Al", "Al", "Al", "Ga", "Ga", "As", "As", "Ga", "Ga", "As", "As", "As", "As", "As", "As", "Al", "Al", "Al", "Al", "As", "As", "Sc", "Sc", "As", "As", "Sc", "Sc", "As", "As", "Sc", "Sc", "Sc", "Sc", "As", "As", "Sc", "Sc", "As", "Sc", "Sc", "As", "As", "As", "Sc", "Sc", "Sc", "Sc", "Sc", "Sc", "As", "As", "As", "As", "As", "As", "Sc", "Sc", "Sc", "Sc", "Sc", "Sc", "As", "As", "As", "As", "As", "As"], "cartesian_positions_angstrom": [[8.034, 7.208, -17.466], [4.019, 7.208, -17.466], [8.034, 3.387, -17.36], [4.02, 3.387, -17.36], [2.013, 5.279, -17.43], [6.028, 5.279, -17.43], [6.028, 9.095, -17.37], [2.013, 9.095, -17.37], [8.034, 10.984, -17.274], [4.02, 10.984, -17.274], [2.013, 1.539, -17.293], [6.028, 1.539, -17.293], [4.02, 7.109, -14.85], [8.034, 7.109, -14.85], [2.013, 5.357, -14.745], [6.028, 5.357, -14.745], [8.033, 3.524, -14.618], [4.018, 3.524, -14.618], [6.026, 8.965, -14.584], [2.012, 8.965, -14.584], [8.035, 10.96, -14.516], [4.02, 10.96, -14.516], [6.026, 1.55, -14.318], [2.011, 1.55, -14.318], [6.026, 8.842, -12.024], [2.011, 8.842, -12.024], [2.013, 2.673, -11.986], [6.028, 2.673, -11.986], [4.02, 4.068, -12.01], [8.034, 4.068, -12.01], [8.034, 10.182, -11.919], [4.019, 10.182, -11.919], [6.027, 7.09, -10.218], [2.012, 7.09, -10.218], [0.005, 5.653, -10.148], [4.019, 5.654, -10.148], [6.025, 1.388, -9.915], [2.01, 1.388, -9.915], [0.003, 11.356, -9.839], [4.018, 11.356, -9.839], [2.009, 8.426, -8.091], [6.023, 8.426, -8.091], [2.009, 2.892, -8.007], [6.024, 2.892, -8.007], [8.031, 4.303, -8.056], [4.016, 4.303, -8.056], [4.016, 9.828, -7.965], [0.001, 9.828, -7.965], [8.029, 0.0, -6.022], [6.022, 7.089, -6.022], [8.029, 5.667, -6.022], [6.022, 1.422, -6.022], [4.015, 0.0, -6.022], [2.007, 7.089, -6.022], [4.015, 5.667, -6.022], [2.007, 1.422, -6.022], [6.022, 8.5, -4.015], [6.022, 2.833, -4.015], [2.007, 8.5, -4.015], [2.007, 2.833, -4.015], [8.029, 9.911, -4.015], [8.029, 4.245, -4.015], [4.015, 9.911, -4.015], [4.015, 4.245, -4.015], [8.029, 0.0, -2.007], [6.022, 7.089, -2.007], [8.029, 5.667, -2.007], [6.022, 1.422, -2.007], [4.015, 0.0, -2.007], [2.007, 7.089, -2.007], [4.015, 5.667, -2.007], [2.007, 1.422, -2.007], [6.022, 8.5, 0.0], [6.022, 2.833, 0.0], [2.007, 8.5, 0.0], [2.007, 2.833, 0.0], [8.029, 9.911, 0.0], [8.029, 4.245, 0.0], [4.015, 9.911, 0.0], [4.015, 4.245, 0.0], [8.029, 0.0, 2.007], [6.022, 7.089, 2.007], [8.029, 5.667, 2.007], [6.022, 1.422, 2.007], [4.015, 0.0, 2.007], [2.007, 7.089, 2.007], [4.015, 5.667, 2.007], [2.007, 1.422, 2.007], [6.022, 8.5, 4.015], [6.022, 2.833, 4.015], [2.007, 8.5, 4.015], [2.007, 2.833, 4.015], [8.029, 9.911, 4.015], [8.029, 4.245, 4.015], [4.015, 9.911, 4.015], [4.015, 4.245, 4.015], [8.029, 0.0, 6.022], [6.022, 7.089, 6.022], [8.029, 5.667, 6.022], [6.022, 1.422, 6.022], [4.015, 0.0, 6.022], [2.007, 7.089, 6.022], [4.015, 5.667, 6.022], [2.007, 1.422, 6.022], [-0.003, 9.829, 7.967], [4.012, 9.829, 7.967], [4.011, 4.3, 8.055], [8.026, 4.3, 8.055], [6.018, 2.889, 8.007], [2.004, 2.889, 8.007], [2.005, 8.425, 8.09], [6.019, 8.425, 8.09], [-0.006, 11.357, 9.839], [4.009, 11.357, 9.839], [6.017, 1.387, 9.917], [2.002, 1.387, 9.917], [4.011, 5.646, 10.148], [8.025, 5.646, 10.148], [6.018, 7.084, 10.215], [2.003, 7.084, 10.215], [8.025, 10.179, 11.914], [4.01, 10.179, 11.914], [8.023, 4.064, 12.018], [4.008, 4.064, 12.018], [6.016, 2.665, 11.992], [2.001, 2.665, 11.992], [2.001, 8.837, 12.019], [6.016, 8.837, 12.019], [2.0, 1.528, 14.318], [6.014, 1.528, 14.318], [8.023, 10.938, 14.51], [4.008, 10.938, 14.51], [2.0, 8.932, 14.568], [6.014, 8.932, 14.568], [8.021, 3.495, 14.623], [4.006, 3.495, 14.623], [2.001, 5.323, 14.759], [6.015, 5.323, 14.759], [8.022, 7.076, 14.84], [4.007, 7.076, 14.84], [2.0, 1.515, 17.298], [6.015, 1.515, 17.298], [8.021, 10.961, 17.265], [4.007, 10.961, 17.265], [2.0, 9.069, 17.342], [6.014, 9.069, 17.342], [8.021, 3.358, 17.378], [2.0, 5.246, 17.44], [6.015, 5.246, 17.44], [4.007, 3.358, 17.378], [8.02, 7.176, 17.454], [4.006, 7.176, 17.453], [8.024, 3.371, 20.128], [8.024, 10.956, 20.07], [8.024, 7.165, 20.133], [4.009, 3.371, 20.128], [4.009, 10.956, 20.07], [4.009, 7.165, 20.133], [6.016, 5.261, 20.148], [6.016, 1.491, 20.08], [6.016, 9.075, 20.072], [2.001, 5.261, 20.148], [2.001, 1.491, 20.08], [2.001, 9.075, 20.072], [6.018, 1.5, 22.859], [6.018, 9.064, 22.79], [6.018, 5.261, 22.856], [2.003, 1.5, 22.859], [2.003, 9.064, 22.79], [2.003, 5.261, 22.856], [4.01, 3.369, 22.889], [4.01, 10.962, 22.833], [4.01, 7.162, 22.823], [8.024, 3.369, 22.889], [8.024, 10.962, 22.833], [8.024, 7.162, 22.823]]}, "structure_relaxed_in_r2scan": {"lattice_angstrom": [[8.029, 0.0, 0.0], [0.0, 11.333, 0.0], [-2.018, 1.863, 42.947]], "species": ["As", "As", "As", "As", "Sc", "Sc", "Sc", "Sc", "As", "As", "Sc", "Sc", "Sc", "Sc", "As", "As", "Sc", "Sc", "As", "As", "Sc", "Sc", "As", "As", "Al", "Al", "Al", "Al", "As", "As", "As", "As", "As", "As", "Ga", "Ga", "As", "As", "Ga", "Ga", "Al", "Al", "Al", "Al", "As", "As", "As", "As", "Ga", "As", "Ga", "As", "Ga", "As", "Ga", "As", "Al", "Al", "Al", "Al", "As", "As", "As", "As", "Ga", "As", "Ga", "As", "Ga", "As", "Ga", "As", "Al", "Al", "Al", "Al", "As", "As", "As", "As", "Ga", "As", "Ga", "As", "Ga", "As", "Ga", "As", "Al", "Al", "Al", "Al", "As", "As", "As", "As", "Ga", "As", "Ga", "As", "Ga", "As", "Ga", "As", "As", "As", "As", "As", "Al", "Al", "Al", "Al", "Ga", "Ga", "As", "As", "Ga", "Ga", "As", "As", "As", "As", "As", "As", "Al", "Al", "Al", "Al", "As", "As", "Sc", "Sc", "As", "As", "Sc", "Sc", "As", "As", "Sc", "Sc", "Sc", "Sc", "As", "As", "Sc", "Sc", "As", "Sc", "Sc", "As", "As", "As", "Sc", "Sc", "Sc", "Sc", "Sc", "Sc", "As", "As", "As", "As", "As", "As", "Sc", "Sc", "Sc", "Sc", "Sc", "Sc", "As", "As", "As", "As", "As", "As"], "cartesian_positions_angstrom": [[8.034, 7.202, -17.47], [4.019, 7.202, -17.47], [8.034, 3.391, -17.362], [4.019, 3.391, -17.362], [2.012, 5.28, -17.417], [6.026, 5.28, -17.417], [6.026, 9.085, -17.382], [2.011, 9.085, -17.382], [8.034, 10.976, -17.284], [4.019, 10.976, -17.284], [2.012, 1.533, -17.288], [6.026, 1.533, -17.288], [4.019, 7.113, -14.864], [8.034, 7.113, -14.864], [2.011, 5.358, -14.729], [6.026, 5.358, -14.729], [8.033, 3.525, -14.625], [4.019, 3.525, -14.625], [6.026, 8.966, -14.595], [2.011, 8.966, -14.595], [8.033, 10.948, -14.514], [4.019, 10.948, -14.514], [6.026, 1.547, -14.326], [2.011, 1.547, -14.326], [6.025, 8.844, -12.017], [2.01, 8.844, -12.017], [2.011, 2.677, -11.994], [6.026, 2.677, -11.994], [4.018, 4.067, -11.998], [8.033, 4.067, -11.998], [8.033, 10.172, -11.901], [4.018, 10.172, -11.901], [6.024, 7.09, -10.224], [2.01, 7.09, -10.224], [0.002, 5.657, -10.132], [4.017, 5.657, -10.132], [6.024, 1.395, -9.92], [2.01, 1.395, -9.92], [0.002, 11.369, -9.831], [4.017, 11.369, -9.831], [2.009, 8.43, -8.089], [6.023, 8.43, -8.089], [2.009, 2.896, -8.007], [6.023, 2.896, -8.007], [8.031, 4.306, -8.052], [4.016, 4.306, -8.052], [4.016, 9.836, -7.966], [0.001, 9.836, -7.966], [8.029, 0.0, -6.022], [6.022, 7.089, -6.022], [8.029, 5.667, -6.022], [6.022, 1.422, -6.022], [4.015, 0.0, -6.022], [2.007, 7.089, -6.022], [4.015, 5.667, -6.022], [2.007, 1.422, -6.022], [6.022, 8.5, -4.015], [6.022, 2.833, -4.015], [2.007, 8.5, -4.015], [2.007, 2.833, -4.015], [8.029, 9.911, -4.015], [8.029, 4.245, -4.015], [4.015, 9.911, -4.015], [4.015, 4.245, -4.015], [8.029, 0.0, -2.007], [6.022, 7.089, -2.007], [8.029, 5.667, -2.007], [6.022, 1.422, -2.007], [4.015, 0.0, -2.007], [2.007, 7.089, -2.007], [4.015, 5.667, -2.007], [2.007, 1.422, -2.007], [6.022, 8.5, 0.0], [6.022, 2.833, 0.0], [2.007, 8.5, 0.0], [2.007, 2.833, 0.0], [8.029, 9.911, 0.0], [8.029, 4.245, 0.0], [4.015, 9.911, 0.0], [4.015, 4.245, 0.0], [8.029, 0.0, 2.007], [6.022, 7.089, 2.007], [8.029, 5.667, 2.007], [6.022, 1.422, 2.007], [4.015, 0.0, 2.007], [2.007, 7.089, 2.007], [4.015, 5.667, 2.007], [2.007, 1.422, 2.007], [6.022, 8.5, 4.015], [6.022, 2.833, 4.015], [2.007, 8.5, 4.015], [2.007, 2.833, 4.015], [8.029, 9.911, 4.015], [8.029, 4.245, 4.015], [4.015, 9.911, 4.015], [4.015, 4.245, 4.015], [8.029, 0.0, 6.022], [6.022, 7.089, 6.022], [8.029, 5.667, 6.022], [6.022, 1.422, 6.022], [4.015, 0.0, 6.022], [2.007, 7.089, 6.022], [4.015, 5.667, 6.022], [2.007, 1.422, 6.022], [-0.002, 9.836, 7.966], [4.013, 9.836, 7.966], [4.012, 4.303, 8.051], [8.027, 4.302, 8.05], [6.02, 2.894, 8.007], [2.005, 2.894, 8.007], [2.005, 8.429, 8.089], [6.02, 8.429, 8.089], [-0.004, 11.371, 9.83], [4.011, 11.371, 9.83], [6.018, 1.397, 9.923], [2.003, 1.397, 9.923], [4.011, 5.648, 10.131], [8.026, 5.648, 10.131], [6.018, 7.082, 10.219], [2.004, 7.082, 10.219], [8.025, 10.166, 11.894], [4.01, 10.166, 11.894], [8.024, 4.068, 12.008], [4.009, 4.068, 12.008], [6.016, 2.675, 12.001], [2.002, 2.675, 12.001], [2.002, 8.837, 12.008], [6.017, 8.837, 12.008], [2.001, 1.527, 14.326], [6.016, 1.527, 14.326], [8.023, 10.928, 14.507], [4.008, 10.928, 14.507], [2.001, 8.936, 14.58], [6.016, 8.936, 14.58], [8.023, 3.498, 14.639], [4.008, 3.498, 14.639], [2.001, 5.325, 14.746], [6.015, 5.325, 14.746], [8.023, 7.079, 14.854], [4.008, 7.079, 14.854], [2.001, 1.513, 17.303], [6.015, 1.513, 17.303], [8.023, 10.956, 17.272], [4.008, 10.956, 17.272], [2.001, 9.061, 17.356], [6.015, 9.061, 17.356], [8.023, 3.365, 17.386], [2.001, 5.249, 17.433], [6.015, 5.249, 17.433], [4.008, 3.365, 17.386], [8.023, 7.172, 17.456], [4.008, 7.172, 17.456], [8.023, 3.377, 20.134], [8.023, 10.95, 20.078], [8.023, 7.162, 20.133], [4.008, 3.377, 20.134], [4.008, 10.95, 20.078], [4.008, 7.162, 20.133], [6.015, 5.264, 20.146], [6.016, 1.492, 20.075], [6.016, 9.066, 20.072], [2.001, 5.264, 20.146], [2.001, 1.492, 20.075], [2.001, 9.066, 20.072], [6.016, 1.498, 22.848], [6.016, 9.056, 22.791], [6.016, 5.265, 22.858], [2.001, 1.498, 22.849], [2.001, 9.056, 22.791], [2.001, 5.265, 22.858], [4.009, 3.372, 22.895], [4.008, 10.953, 22.827], [4.008, 7.162, 22.828], [8.023, 3.372, 22.895], [8.023, 10.953, 22.827], [8.023, 7.162, 22.828]]}}], "run_times": ["structure search with the learned potential PET-MAD, 5 runs (88 to 192 atoms): 389 to 738 s each on 16 vCPUs (AMD EPYC).", "r²SCAN relaxation in our DFT code, 2 runs (88 to 176 atoms): 62 to 164 s each on 16 vCPUs (Intel Xeon).", "r²SCAN single point in our DFT code (88 atoms): 172 s on 16 vCPUs (AMD EPYC).", "r²SCAN single point in our DFT code (176 atoms): 65 s on 60 vCPUs (AMD EPYC)."]}